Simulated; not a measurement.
{"formula": "Na5VCl8", "space_group": "Cmmm", "property": "effective masses", "method": {"name": "r²SCAN+U+rVV10 without spin–orbit coupling or phonons, as the bare bands' conductivity masses, averaged over each edge's carriers at 300 K", "program": "The DFT code and BoltzTraP2 26.3.1"}, "notes": ["A carrier's mass is the harmonic mean over directions.", "The distance to the next band is the least at one k-point, among the states within 0.1 eV of the edge.", "A density-of-states mass is that of one band with both spins which would hold as many carriers.", "The moments are held in their order, which a real crystal may have lost at 300 K. Another order, even of nearly the same energy, can halve or double a heavy mass.", "Values are capped at 50 mₑ. A heavier mass is only rough, and the interpolation's noise can make it far too light.", "These masses can depend strongly on the U, and with the same U two codes differed by a quarter in one of our tests. Real carriers in such a crystal may hop as small polarons, which are left out.", "Coordinates of k are in the reciprocal axes of the conventional cell.", "The remaining notes are on the crystal's structure and ground state.", "In our tests on five chlorides and bromides, the gap in r²SCAN with a U was up to 1.5 eV too narrow.", "r²SCAN+U+rVV10 can choose the wrong magnetic order, or give one to a crystal that really has none."], "caution": "Some of these results are doubtful; see the notes after them.", "values": {"electron_mass_mₑ": 17, "electron_masses_by_direction_mₑ": {"along a": 11, "along c": 12, "along b": "over 50"}, "electron_density_of_states_mass_mₑ": 8.3, "effective_density_of_conduction_states_at_300_K_per_cm3": 6e+20, "conduction_bottom_at": "Γ", "distance_to_the_next_conduction_band_of_its_spin_eV": 1.08, "distance_to_the_conduction_bottom_of_the_other_spin_eV": 1.2, "hole_mass_mₑ": 7.6, "hole_masses_by_direction_mₑ": {"along b": 4.3, "along a": 6.7, "along c": "over 50"}, "hole_density_of_states_mass_mₑ": 5.5, "effective_density_of_valence_states_at_300_K_per_cm3": 3.2e+20, "valence_top_at": "zone-boundary point k = (0, 1, 0.5)", "distance_to_the_next_valence_band_of_its_spin_eV": 0.0, "distance_to_the_valence_top_of_the_other_spin_eV": 0.83}, "structure": {"cell": {"a": 7.731, "b": 11.037, "c": 7.814}, "sites": [["Na", "2a", 0, 0, 0], ["Na", "8m", 0.25, 0.25, 0.2447], ["V", "2d", 0, 0, 0.5], ["Cl", "4i", 0, 0.2464, 0], ["Cl", "4j", 0, 0.2225, 0.5], ["Cl", "8o", 0.2195, 0, 0.2856]], "relaxed_in": "r²SCAN+U+rVV10 (U = 1 eV on V)", "starting_structure": "a calculated one, made by putting other elements into a structure from the Materials Project or the Crystallography Open Database and relaxing it with the learned potential PET-OMat"}, "ground_state": {"method": "r²SCAN+U+rVV10", "program": "dft", "energy_above_hull_meV_per_atom": 7, "magnetic_order": "ferromagnetic", "kind_of_order_is_decided_in_this_method": false}, "notes_on_the_results": {"notes": ["Electrons, whose edge lies at Γ: 11.1 mₑ along a, 12.2 along c and 1300 along b, with a harmonic mean of 17.4. Their density-of-states mass, that of one band with both spins which would hold as many carriers as all their valleys do, is 8.27 mₑ. At the edge's own wavevector, the next band of its spin lies 1.40 eV higher. Among the states within 0.1 eV of the edge, that vertical distance falls to about 1.08 eV. The other spin's edge lies about 1.20 eV higher.", "Holes, whose edge lies at the zone-boundary point k = (0, 1, 0.5): 4.28 mₑ along b, 6.67 along a and 88 along c, with a harmonic mean of 7.60. Their density-of-states mass, that of one band with both spins which would hold as many carriers as all their valleys do, is 5.45 mₑ. At the edge's own wavevector, the next band of its spin lies 0.25 eV lower. Among the states within 0.1 eV of the edge, that vertical distance falls to zero. The other spin's edge lies about 0.83 eV lower.", "The gap of these bands, 1.64 eV, is well under HSE06's, 3.04, but HSE06 can overstate the gaps of such compounds, so either may be the nearer.", "The remaining notes are on the crystal's structure and ground state.", "The magnetic order is undecided, since the lowest states are too close to rank with confidence.", "The gap depends on the order: in r²SCAN+U+rVV10 and on the same k-points, another state, with opposed spins and no net moment, has a gap that is 0.11 eV wider."], "on_the_method": {"known_error": "We have no test on magnets or on bands as narrow as its electrons' and holes', whose masses depend strongly on the functional and the U, and whose real carriers often hop as small polarons."}}, "run_times": {"this_property": ["r²SCAN+U+rVV10 single point with band energies, 5 runs (14 atoms, 144 k-points, spin-polarised): from 26 s (bands at 39 k-points) to 74 s (bands at 320 k-points) on 16 vCPUs (Intel Xeon), summing to 3.5 min.", "BoltzTraP2, band interpolation and Boltzmann transport (14 atoms, 3 bands, 181 irreducible k-points): 3 s on 4 vCPUs (Intel Xeon).", "Together these used 56 vCPU-minutes."]}}